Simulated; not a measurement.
{"formula": "Na4Ni(P2O7)F2", "space_group": "Imma", "property": "phonon spectrum", "method": {"name": "harmonic phonons by finite displacements in r²SCAN+U", "program": "Our DFT code for the forces and phonopy 4.13 for the interpolation, with our own scripts for the force constants and sums", "known_error": "In our tests of r²SCAN, 11 of 136 crystals with a measured structure had an imaginary mode, and in 7 crystals whose lowest mode was at 20i to 73i cm⁻¹, VASP's lay within 9 cm⁻¹ of it."}, "notes": ["The force constants are from frozen waves at 5 distinct wavevectors, on a superlattice that is at least 14 Å across.", "The LO–TO splitting is from Born charges and ε∞ found by perturbation theory in our DFT code with PBEsol+U, on the crystal as relaxed in PBEsol+U, with a U of 6.2 eV on Ni, so the longitudinal modes and the highest frequency are less sure than the rest.", "The optical frequencies at Γ are without the shift of the longitudinal modes.", "The zone's boundary is listed only where a wave doubles the cell.", "The dispersion's lines are in the reciprocal axes of the conventional cell, and run from Γ up to the wave that doubles the primitive cell. A point with * is interpolated, which is least sure for the lowest branches, and can make a real mode imaginary. At ζ = 0 the longitudinal modes have their shift for that direction. Only the lowest and the highest modes are listed, and … stands for the rest.", "A negative frequency is an imaginary one.", "Wavevectors q are in the reciprocal axes of the conventional cell. After ≡ comes the shortest equivalent one.", "The remaining notes are on the crystal's structure and ground state.", "In our tests on oxides of divalent Mn or Ni, the gap in r²SCAN with a U was mostly too narrow, by up to 1.8 eV.", "r²SCAN+U can choose the wrong magnetic order, or give one to a crystal that really has none."], "caution": "Some of these results are doubtful; see the notes after them.", "values": {"has_imaginary_modes": true, "most_imaginary_frequency_cm-1": -86, "most_imaginary_at": "q = (0, 0, 1) ≡ (0, 1, 0)", "highest_frequency_cm-1": 1216, "optical_frequencies_at_gamma_cm-1": [-86, -57, 51, 72, 85, 91, 110, 116, 116, 117, 122, 129, 134, 138, 139, 142, 146, 150, 156, 157, 167, 168, 171, 174, 179, 184, 188, 189, 195, 200, 200, 205, 206, 206, 209, 218, 219, 229, 230, 235, 243, 250, 252, 259, 276, 277, 292, 303, 304, 332, 333, 335, 336, 347, 350, 357, 364, 374, 389, 434, 434, 434, 464, 475, 484, 484, 496, 514, 518, 535, 553, 562, 562, 572, 579, 613, 624, 711, 729, 844, 855, 975, 983, 1020, 1038, 1077, 1087, 1104, 1139, 1156, 1164, 1174, 1189], "highest_longitudinal_frequency_at_gamma_cm-1": 1213, "frequencies_at_zone_boundary_cm-1": {"q = (0, 0, 1) ≡ (0, 1, 0)": [-86, -75, 36, 61, 66, 66, 82, 84, 96, 104, 106, 107, 121, 130, 137, 138, 139, 140, 142, 144, 148, 152, 163, 164, 167, 171, 172, 174, 182, 185, 188, 195, 198, 201, 202, 203, 214, 215, 216, 228, 229, 236, 240, 240, 248, 251, 255, 259, 292, 297, 301, 320, 325, 329, 336, 337, 345, 356, 363, 365, 372, 391, 431, 436, 457, 463, 476, 482, 483, 498, 514, 520, 538, 539, 556, 570, 582, 598, 616, 622, 717, 729, 837, 902, 975, 984, 1020, 1038, 1078, 1086, 1102, 1142, 1153, 1166, 1182, 1207], "q = (1/2, 0, 1/2)": [-79, -75, 49, 71, 79, 83, 93, 96, 107, 108, 114, 115, 122, 125, 126, 134, 137, 139, 145, 150, 154, 155, 162, 170, 172, 173, 173, 178, 179, 181, 182, 192, 194, 199, 202, 202, 207, 208, 216, 227, 230, 236, 239, 243, 253, 257, 274, 274, 275, 285, 297, 316, 325, 330, 337, 347, 353, 356, 361, 363, 370, 373, 432, 438, 464, 465, 475, 475, 491, 492, 516, 517, 543, 547, 555, 573, 578, 581, 616, 620, 719, 723, 844, 857, 979, 979, 1027, 1027, 1092, 1094, 1121, 1124, 1162, 1172, 1182, 1204], "q = (0, 1/2, 1/2)": [-67, -61, 30, 53, 79, 79, 80, 86, 87, 89, 106, 113, 116, 122, 124, 134, 137, 137, 141, 146, 150, 153, 156, 164, 167, 167, 179, 183, 184, 191, 194, 194, 196, 197, 204, 205, 211, 212, 217, 228, 231, 241, 242, 244, 244, 257, 260, 266, 286, 288, 302, 313, 316, 336, 343, 345, 350, 351, 360, 363, 368, 396, 433, 437, 438, 465, 475, 485, 488, 496, 516, 518, 546, 551, 557, 570, 570, 581, 619, 622, 718, 728, 853, 856, 976, 983, 1032, 1034, 1079, 1088, 1102, 1138, 1161, 1171, 1183, 1214], "q = (1/2, 1/2, 0)": [-43, -43, 23, 23, 73, 73, 84, 84, 109, 109, 117, 117, 127, 127, 137, 137, 142, 142, 150, 150, 158, 158, 163, 163, 169, 169, 174, 174, 178, 178, 188, 188, 197, 197, 205, 205, 209, 209, 212, 212, 227, 227, 231, 231, 261, 261, 275, 275, 290, 290, 302, 302, 336, 336, 345, 345, 351, 351, 356, 356, 369, 369, 435, 435, 465, 465, 477, 477, 491, 491, 516, 516, 546, 546, 564, 564, 581, 581, 619, 619, 720, 720, 852, 852, 979, 979, 1028, 1028, 1096, 1096, 1139, 1139, 1167, 1167, 1179, 1179]}, "dispersion_cm-1": {"(ζ, 0, 0)": {"ζ = 0": [-57, -53, 0, 0, 0, 51, 72, 85, 91, 110, 116, 116, 117, 122, 134, 135, 138, "…", 1156, 1156, 1164, 1174, 1189], "ζ = 1/2*": [-46, -33, -31, 39, 67, 78, 87, 87, 99, 110, 117, 119, 121, 126, 134, "…", 1153, 1163, 1167, 1175, 1183], "ζ = 1": [-86, -75, 36, 61, 66, 67, 82, 84, 96, 104, 106, 107, 121, 130, 137, "…", 1142, 1153, 1166, 1182, 1207]}, "(0, ζ, 0)": {"ζ = 0": [-86, -57, 0, 0, 0, 51, 72, 85, 91, 113, 116, 116, 117, 122, 129, 134, 138, "…", 1139, 1156, 1164, 1189, 1197], "ζ = 1/2*": [-86, -66, 27, 40, 50, 61, 69, 91, 94, 102, 110, 114, 124, 128, 132, "…", 1140, 1154, 1165, 1184, 1203], "ζ = 11/12*": [-86, -75, 36, 61, 65, 66, 83, 85, 95, 104, 107, 107, 122, 130, 136, "…", 1141, 1153, 1166, 1182, 1207], "ζ = 1": [-86, -75, 36, 61, 66, 67, 82, 84, 96, 104, 106, 107, 121, 130, 137, "…", 1142, 1153, 1166, 1182, 1207]}, "(0, 0, ζ)": {"ζ = 0": [-86, 0, 0, 0, 51, 72, 72, 85, 91, 110, 116, 116, 117, 122, 129, 134, 138, "…", 1139, 1156, 1174, 1189, 1213], "ζ = 1/2*": [-66, -64, 16, 51, 72, 81, 85, 86, 90, 105, 105, 107, 109, 119, 131, "…", 1138, 1160, 1177, 1177, 1216], "ζ = 1": [-86, -75, 36, 61, 66, 67, 82, 84, 96, 104, 106, 107, 121, 130, 137, "…", 1142, 1153, 1166, 1182, 1207]}}, "density_of_states": {"bin_width_cm-1": 100, "percent_of_modes": [7, 26, 18, 12, 8, 8, 2, 2, 2, 2, 4, 6, 1], "percent_imaginary": 2.3}, "mean_frequency_cm-1": null, "zero_point_energy_meV_per_atom": null, "vibrational_entropy_J_per_K_mol_atoms": null, "isochoric_heat_capacity_J_per_K_mol_atoms": null}, "structure": {"cell": {"a": 7.035, "b": 14.954, "c": 7.759}, "sites": [["Na", "8g", 0.25, 0.0167, 0.25], ["Na", "8h", 0, 0.1389, 0.9513], ["Ni", "4c", 0.25, 0.25, 0.25], ["P", "8h", 0, 0.1524, 0.5311], ["O", "4e", 0, 0.25, 0.6291], ["O", "8h", 0, 0.0847, 0.6745], ["O", "16j", 0.1803, 0.1495, 0.422], ["F", "4a", 0, 0, 0], ["F", "4e", 0, 0.25, 0.1329]], "relaxed_in": "r²SCAN+U (U = 2.4 eV on Ni)", "starting_structure": "a calculated one from the Materials Project"}, "ground_state": {"method": "r²SCAN+U", "program": "our DFT code", "energy_above_hull_meV_per_atom": 0, "magnetic_order": "antiferromagnetic"}, "notes_on_the_results": {"notes": ["There are imaginary modes at 5 of the 5 wavevectors that were calculated. The lowest calculated mode is 86i cm⁻¹ at the zone-boundary point q = (0, 0, 1) ≡ (0, 1, 0). It has 51% of its kinetic energy on Na and 48% on F. F moves furthest. So the crystal would distort at 0 K, unless zero-point motion prevents it. Heat can make such a structure stable, which harmonic phonons can't show.", "The sums over the modes don't count as values, since they need every mode to be real. With every imaginary mode, which is 2.3% of all, taken as a real one of the same size, the sums over the zone give a mean frequency of 397 cm⁻¹, a zero-point energy of 73.9 meV per atom, and at 298 K an entropy of 21.1 and a heat capacity of 18.4 J/(K·mol of atoms). The lowest gap in the spectrum runs from 404 to 431 cm⁻¹.", "The forces are those of its calculated antiferromagnetic order at 0 K."]}, "run_times": {"this_property": ["Our DFT code, r²SCAN+U single point, 133 runs (spin-polarised): from 28 s (32 atoms, 4×4×4 k-mesh) to 2.4 min (64 atoms, 32 k-points) on 16 vCPUs, summing to 2.9 h.", "Our DFT code, PBEsol+U single point (32 atoms, 32 k-points, spin-polarised): 29 s on 4 vCPUs (AMD EPYC).", "Our DFT code, PBEsol+U single point (32 atoms, 96 k-points, spin-polarised): 14 s on 16 vCPUs (AMD EPYC).", "Our DFT code, PBEsol+U relaxation (32 atoms, 32 k-points, spin-polarised, 6 steps): 22 s on 16 vCPUs (AMD EPYC).", "Our DFT code, PBEsol+U single point with band energies, 2 runs (32 atoms, 96 k-points, spin-polarised): 22 s (bands at 25 k-points) and 35 s (bands at 44 k-points) on 16 vCPUs (AMD EPYC).", "Our DFT code, PBEsol+U DFPT permittivity and Born charges with their ground state (32 atoms, 32 k-points, further k-points of its own for the field's response, spin-polarised): 79 s on 16 vCPUs (AMD EPYC).", "phonopy, phonon spectrum and thermal properties from given force constants (32 atoms): 18 s on 4 vCPUs (AMD EPYC).", "phonopy, phonon density of states from given force constants (32 atoms): 8 s on 4 vCPUs (AMD EPYC).", "phonopy, phonon dispersion from given force constants (32 atoms): 2 s on 4 vCPUs (AMD EPYC).", "Together these used 48 vCPU-hours."]}}